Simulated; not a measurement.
{"formula": "Ba3In2O5Se", "space_group": "P4/mmm", "property": "Seebeck coefficient against doping and temperature", "of": {"carriers": "holes"}, "method": {"name": "Boltzmann equation at a constant relaxation time, on HSE06's bands with spin–orbit coupling, as our own script fitted them to its levels and r²SCAN's", "program": "The DFT code and BoltzTraP2 26.3.1", "known_error": "In our tests on 16 doped crystals with gaps under 1 eV in r²SCAN, it missed 66 measured coefficients by 20 μV/K in the median, and nine in ten by under 70. Our checks add no k-points between the lines that a note describes, so a value can occasionally be off by several times what they show, above all where many bands cross near an edge, as in a supercell."}, "notes": ["Each mass is that of one parabolic band with as many holes and the same conductivity or Seebeck coefficient.", "While one sign of carrier conducts, the coefficient depends on how the relaxation time changes with energy, and not on its length. The second set of values has scattering in proportion to the density of states, which in doped crystals missed measurements by more, nearly always falling short, and sometimes had the wrong sign.", "Doping only moves the Fermi level in the static crystal's bands, which is crude at 10²¹ per cm³. Phonon drag and polarons are left out, and whether the crystal can be so doped or so heated isn't calculated.", "The remaining notes are on the crystal's structure and ground state.", "The gap of an oxide of Zn, Cd, In or tetravalent Sn in r²SCAN is often half the real one."], "caution": "Some of these results are doubtful; see the notes after them.", "values": {"net_doping_per_cm3": [1e+18, 1e+19, 1e+20, 1e+21], "seebeck_coefficient_microvolt_per_K": {"300 K": [527, 329, 140, 57], "600 K": [620, 423, 233, 107], "900 K": [688, 492, 300, 141]}, "seebeck_coefficient_with_scattering_by_density_of_states_microvolt_per_K": {"300 K": [502, 304, 109, 15], "600 K": [568, 370, 175, 46], "900 K": [589, 424, 230, 86]}, "seebeck_coefficient_by_axis_microvolt_per_K": {"a": {"300 K": [527, 329, 140, 57], "600 K": [620, 423, 233, 107], "900 K": [689, 492, 300, 141]}, "c": {"300 K": [null, null, null, null], "600 K": [null, null, null, null], "900 K": [null, null, null, null]}}, "conductivity_over_relaxation_time_1e18_per_ohm_m_s": {"300 K": [0.024, 0.24, 2.2, 15], "600 K": [0.02, 0.2, 1.9, 15], "900 K": [0.018, 0.18, 1.7, 15]}, "conductivity_over_relaxation_time_by_axis_1e18_per_ohm_m_s": {"a": {"300 K": [0.037, 0.36, 3.3, 23], "600 K": [0.03, 0.3, 2.9, 23], "900 K": [0.026, 0.26, 2.6, 22]}, "c": {"300 K": [null, null, null, null], "600 K": [null, null, null, null], "900 K": [null, null, null, null]}}, "undoped_seebeck_coefficient_microvolt_per_K": {"900 K": -558}, "undoped_seebeck_coefficient_with_scattering_by_density_of_states_microvolt_per_K": {"900 K": -749}, "undoped_seebeck_coefficient_by_axis_microvolt_per_K": {"a": {"900 K": -450}, "c": {"900 K": -817}}, "undoped_conductivity_over_relaxation_time_1e18_per_ohm_m_s": {"900 K": 0.0018}, "undoped_conductivity_over_relaxation_time_by_axis_1e18_per_ohm_m_s": {"a": {"900 K": 0.0019}, "c": {"900 K": 0.0016}}, "undoped_carriers_of_each_sign_per_cm3": {"900 K": 1.4e+16}, "fermi_level_below_the_valence_band_top_eV": {"300 K": [-0.1, -0.04, 0.03, 0.22], "600 K": [-0.26, -0.14, -0.01, 0.2], "900 K": [-0.44, -0.26, -0.07, 0.17]}, "conductivity_mass_in_electron_masses": {"300 K": [1.2, 1.2, 1.3, 1.8], "600 K": [1.4, 1.4, 1.5, 1.8], "900 K": [1.6, 1.6, 1.7, 1.9]}, "seebeck_mass_in_electron_masses": {"300 K": [1.3, 1.3, 1.2, 1.9], "600 K": [1.3, 1.3, 1.4, 1.9], "900 K": [1.5, 1.5, 1.6, 1.9]}, "highest_power_factor_over_relaxation_time_1e10_W_per_m_K2_s": {"300 K": 5.0, "600 K": 17, "900 K": 30}, "doping_at_that_power_factor_per_cm3": {"300 K": 1e+21, "600 K": 1e+21, "900 K": 1e+21}, "seebeck_coefficient_at_that_power_factor_microvolt_per_K": {"300 K": 57, "600 K": 107, "900 K": 141}, "with_a_coefficient_of_at_least_100_microvolt_per_K": {"highest_power_factor_over_relaxation_time_1e10_W_per_m_K2_s": {"300 K": 4.5}, "doping_at_that_power_factor_per_cm3": {"300 K": 7e+19}, "seebeck_coefficient_at_that_power_factor_microvolt_per_K": {"300 K": 169}}, "gap_of_these_bands_eV": 1.31}, "structure": {"cell": {"a": 4.224, "c": 11.701}, "sites": [["Ba", "1a", 0, 0, 0], ["Ba", "2g", 0, 0, 0.3453], ["In", "2h", 0.5, 0.5, 0.1772], ["O", "1c", 0.5, 0.5, 0], ["O", "4i", 0, 0.5, 0.2004], ["Se", "1d", 0.5, 0.5, 0.5]], "relaxed_in": "r²SCAN", "starting_structure": "a calculated one, made by putting other elements into a structure from the Materials Project or the Crystallography Open Database and relaxing it with the learned potential PET-OMat"}, "ground_state": {"method": "r²SCAN", "program": "dft", "energy_above_hull_meV_per_atom": 0, "magnetic_order": "none"}, "notes_on_the_results": {"notes": ["The bands are r²SCAN's, corrected by a fit to HSE06's own levels at 48 k-points. Near the edges the fit misses a point that is left out of it by about 1 meV, on average.", "The bands have a gap of 1.31 eV, against a gap of 0.80 eV in r²SCAN with spin–orbit coupling.", "Within 0.3 eV of their top, the valence bands have maxima at Γ (one valley) and at Γ (one valley, 0.28 eV lower).", "The sums count the calculated bands' states within 1.2 eV of the band edges, with BoltzTraP2's limit on the Fermi function's argument (fd._FD_XMAX) set to 60. For the second set, our script finds the mean squared velocity at each energy in bins of 0.005 meV, on up to eight randomly shifted k-meshes.", "BoltzTraP2 interpolated the bands from 380 k-points that symmetry leaves distinct, and misses further points near the edges by about 1 meV. The crystal's lattice planes lie up to 11.7 Å apart, so each k-point near a band edge was put on a line of 16 across the zone, at right angles to those planes. As a check, the sums were repeated with lines of half as many, and with a Fourier series that is smoother from one line to the next, each time with other random shifts. That changes the given tables of Seebeck coefficients and conductivities by 3% or less, with a coefficient's size taken as at least 86 μV/K and at most 500. Any that it changes by over 5%, or doesn't give, is null, as is an axis's coefficient wherever its conductivity is. So is any mass or power factor that rests on one, or itself changes by over 10%, or whose best doping isn't settled. The values along an axis are null wherever it conducts under 2% as well as the best, since the fit's errors of a few meV can exceed the bands' own dispersion along it.", "At 900 K and light doping, the undoped crystal's own electrons and holes shrink the second set's values. Those values then hang on the gap.", "The undoped values hang on the gap, and the coefficient above all on the assumption that electrons and holes have the same relaxation time. At 900 K they hold only for a perfect crystal, since a real one's defects can outnumber so few carriers. At 300 and 600 K so few carriers cross the gap that they aren't given.", "The values without an axis are for grains of all orientations side by side. It can conduct under 5% as well along c as it does at best, so the coefficient there is of little use, and a few carriers of the other sign can set it.", "The highest power factor is sought among the dopings of 10¹⁷ to 10²¹ per cm³ that give the coefficient the carriers' own sign, and leave the Fermi level within 0.5 eV of the gap. At 300, 600 and 900 K it is still rising at one of those limits. At 300 K its coefficient is under 100 μV/K in size, so the carriers' own conduction of heat would leave a poor thermoelectric."]}, "run_times": {"this_property": ["r²SCAN+SOC single point with band energies, 5 runs (11 atoms, 100 k-points): from 8 s (bands at 6 k-points) to 24 s (bands at 71 k-points) on 16 vCPUs (AMD EPYC), summing to 64 s.", "Gaussian-process model of a hybrid's correction to the bands, 3 runs: 1 s each on 4 vCPUs (Intel Xeon), summing to 3 s.", "HSE06+SOC single point with band energies, 2 runs (11 atoms, 16 k-points, light settings): 59 s (bands at 19 k-points) and 98 s (bands at 23 k-points) on 16 vCPUs (AMD EPYC).", "r²SCAN+SOC single point with band energies, 2 runs (11 atoms, 100 k-points, bands at 138 k-points): 27 to 61 s each on 16 vCPUs (Intel Xeon).", "BoltzTraP2, band interpolation and Boltzmann transport, 3 runs (11 atoms, 5 bands): from 6 s (210 irreducible k-points) to 11 s (380 irreducible k-points) on 4 vCPUs (AMD EPYC), summing to 26 s.", "BoltzTraP2, band interpolation and search for valleys (11 atoms, 5 bands, 110 irreducible k-points): 3 s on 4 vCPUs (AMD EPYC).", "Together these used 85 vCPU-minutes."]}}